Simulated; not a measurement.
{"formula": "Gd3ReO7", "space_group": "Cmcm", "property": "Bader charges", "method": {"name": "r²SCAN, with Bader's analysis of the density", "program": "our DFT code", "known_error": "In our tests on over 100 crystals, our DFT code's and VASP's mean charges of an element differed by 0.01 e in the median, and by about 0.3 e at most, in perchlorates, where our DFT code's match a calculation with all the electrons."}, "notes": ["Sites are numbered by element in the order of the structure's list, and are given only where an element's atoms differ by 0.05 e or more.", "A Bader charge is not an oxidation state: in a salt it's usually smaller, and in an alloy it also counts how the atoms share the space.", "Our own script averages the atoms' charges, and gives any maximum of the density on a bond between two like atoms of a non-metal or metalloid to those atoms.", "The values leave out spin–orbit coupling.", "The remaining notes are on the crystal's structure and ground state.", "The magnetic orders were compared without spin–orbit coupling, which is strong on Re, and can change which is lowest.", "r²SCAN can choose the wrong magnetic order, or give one to a crystal that really has none."], "caution": "The crystal's structure or ground state is in some doubt; see the notes after the results.", "structure": {"cell": {"a": 10.603, "b": 7.307, "c": 7.51}, "sites": [["Gd", "4a", 0, 0, 0], ["Gd", "8g", 0.2237, 0.2976, 0.25], ["Re", "4b", 0, 0.5, 0], ["O", "4c", 0, 0.4163, 0.25], ["O", "8g", 0.1318, 0.0223, 0.25], ["O", "16h", 0.1276, 0.3118, 0.5376]], "relaxed_in": "r²SCAN", "starting_structure": "a measured one from the Crystallography Open Database"}, "values": {"mean_charges_e": {"Gd": 2.18, "Re": 2.57, "O": -1.3}, "charges_of_unlike_sites_e": {"O1": -1.23, "O2": -1.39, "O3": -1.27}, "mean_basin_volumes_Å3": {"Gd": 14.4, "Re": 10.2, "O": 13.2}}, "ground_state": {"method": "r²SCAN", "program": "our DFT code", "energy_above_hull_meV_per_atom": 30, "magnetic_order": "antiferromagnetic", "kind_of_order_is_decided_in_this_method": false}, "notes_on_the_results": {"notes": ["The remaining notes are on the crystal's structure and ground state.", "The magnetic order is undecided, since the lowest states are too close to rank with confidence.", "The gap depends on the order: in r²SCAN and on the same k-points, another state, with a net moment of 7.0 μB per formula unit, has a gap that is 0.06 eV narrower.", "Without a U, the gap in r²SCAN of a compound with moments on an open d shell can be several times too narrow."]}, "run_times": {"this_property": ["Our DFT code, r²SCAN single point with Bader charges (22 atoms, 300 k-points, spin-polarised): 3.3 min on 16 vCPUs (AMD EPYC)."]}}